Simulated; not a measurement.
{"formula": "FeAu2F8", "space_group": "P2_1/c", "property": "relaxed structure and formation energy", "method": {"name": "r²SCAN+U (U = 2.5 eV on Fe)", "program": "our DFT code", "known_error": "On oxides and halides with a U in our tests, it missed measured formation enthalpies by 0.03 eV per atom and volumes by 1% on average. Its competing phases and elements may have used any of our builds. Put on one zero, their energies agreed within 0.13 meV per atom in nine of ten, but about one magnetic run in fifty ended in another state."}, "notes": ["A learned potential took the relaxation's first steps, and DFT finished it. No distortion of lower symmetry was looked for, except any that an order of spins or orbitals brings, so the crystal may be unstable against one.", "The values with spin–orbit coupling rest on a further run, with no atom moved and the spins started along c. All the others leave it out. In our tests on six compounds, our DFT code and VASP differed by 0.01 eV per atom on average in the coupling's effect on the formation energy.", "The hull is built from a list of measured and predicted phases of these elements, in the same method. Most of those were relaxed by a learned potential and then loosely by DFT, which in a few left the potential's cell as it was.", "The energies of the metals with a U, and of O₂, F₂ and Cl₂, each have a shift that is fitted to measured formation enthalpies.", "In our tests on fluorides of Cr and Co, the method favoured the metal's higher valence by about 0.2 eV per metal atom, which bears on the energy above the hull.", "The states at the Fermi level are averaged over about 0.1 eV.", "A label such as F1 counts that element's sites, in the structure's order.", "The formation energy is relative to Fe's fitted energy, fcc Au and F₂'s fitted energy.", "Our list of phases has no other structure of this formula, so none was compared.", "r²SCAN+U can choose the wrong magnetic order, or give one to a crystal that really has none."], "caution": "Some of these results are doubtful; see the notes after them.", "structure": {"cell": {"a": 5.565, "b": 5.472, "c": 10.84, "beta": 107.72}, "sites": [["Fe", "2a", 0, 0, 0], ["Au", "4e", 0.3737, 0.2113, 0.3308], ["F", "4e", 0.0729, 0.1066, 0.1795], ["F", "4e", 0.1614, 0.2124, 0.4534], ["F", "4e", 0.3144, 0.6793, 0.5259], ["F", "4e", 0.4228, 0.7072, 0.2864]], "relaxed_in": "r²SCAN+U (U = 2.5 eV on Fe)", "before_relaxation": {"source": "a guess, made by putting other elements into another crystal's structure, and relaxing or resizing it with learned potentials", "space_group": "P2_1/c", "cell": {"a": 5.637, "b": 5.646, "c": 11.063, "beta": 109.41}, "sites": [["Fe", "2a", 0, 0, 0], ["Au", "4e", 0.375, 0.2227, 0.3256], ["F", "4e", 0.075, 0.1153, 0.1725], ["F", "4e", 0.1605, 0.2367, 0.4421], ["F", "4e", 0.3115, 0.668, 0.5296], ["F", "4e", 0.42, 0.7145, 0.2864]]}}, "values": {"formation_energy_eV_per_atom": -1.597, "energy_above_hull_meV_per_atom": 79, "band_gap_eV": 0.0, "states_at_fermi_level_per_eV_per_atom": 0.28, "unenhanced_sommerfeld_coefficient_mJ_per_K2_per_mol_of_atoms": 0.65, "density_g_per_cm3": 6.36, "volume_Å3_per_atom": 14.29, "magnetic_order": "ferromagnetic", "kind_of_order_is_decided_in_this_method": true, "net_moment_μB_per_formula_unit": 4.0, "formation_energy_with_spin_orbit_eV_per_atom": -1.611, "band_gap_with_spin_orbit_eV": 0.0, "states_at_fermi_level_with_spin_orbit_per_eV_per_atom": 0.29, "dimensions_of_bonding": 3, "is_polar": false, "nearest_neighbours_Å": {"Au–F": 1.94, "Fe–F": 1.95}, "neighbours": {"Fe": "6 F at 1.95 Å [FeF₆ octahedron, angles 84 to 96°]", "Au": "6 F (4 at 1.94 to 2.04 and 2 at 2.78 to 2.83 Å) [AuF₄ square; 1 more F at 3.27 Å]", "F1": "1 Fe at 1.95 Å and 1 Au at 2.04 Å (Fe–F–Au 139°)", "F2": "1 Fe at 1.95 Å and 1 Au at 2.03 Å (Fe–F–Au 125°)", "F3": "1 Fe at 1.95 Å and 1 Au at 2.04 Å (Fe–F–Au 141°)", "F4": "3 Au (1 at 1.94, 1 at 2.78 and 1 at 2.83 Å)"}, "shortest_distances_of_other_pairs_Å": {"Fe–Au": 3.54, "Au–Au": 3.75}, "lowest_mixture_of_other_formulas": [{"formula": "Au3F8", "space_group": "P2_1/c", "share_of_atoms": 0.625, "formation_energy_eV_per_atom": -1.147, "structure_is_from": "the Materials Project"}, {"formula": "FeF3", "space_group": "R-3c", "share_of_atoms": 0.364, "formation_energy_eV_per_atom": -2.638, "structure_is_from": "the Materials Project"}, {"formula": "Au", "share_of_atoms": 0.011}], "energy_above_that_mixture_meV_per_atom": 79}, "notes_on_the_results": {"notes": ["Through its 6 F, Fe shares corners with 6 Au. Through its 6 F, Au shares edges with 2 Au, and corners with 3 Fe and 2 Au (Au–F–Au 154°).", "Occupations of the d shells' natural orbitals, out of 1 for each spin, with U = 2.5 eV on Fe: Fe, majority 0.99 × 4, 0.98 and minority 0.23, 0.21, 0.12, 0.08 × 2.", "The electrons with a U may settle in several states, and this is the lowest that a search found in this cell.", "Its Fermi level lies about 0.4 eV above a gap of about 1.0 eV, with 2 electrons between them for every 22 atoms.", "The crystal comes out as a metal with its U, which suits insulators: a U favours moments, and an order of charges or orbitals that would open a gap can be missed."]}, "run_times": {"relaxation_and_ground_state": ["The learned potential PET-OMat, first guess at the structure, which DFT may not use (22 atoms): 11 s on 4 vCPUs (AMD EPYC).", "Our DFT code, r²SCAN+U single point, 18 runs (spin-polarised): from 7 s (22 atoms, 36 k-points) to 75 s (44 atoms, 160 k-points) on 16 vCPUs (AMD EPYC), summing to 6.7 min.", "Our DFT code, r²SCAN+U single point, 4 runs (22 atoms): from 14 s (24 k-points, spin-polarised, light settings) to 28 s (36 k-points, spin-polarised) on 4 vCPUs (AMD EPYC), summing to 80 s.", "Our DFT code, r²SCAN+U search for the lowest filling of the orbitals, 2 runs (22 atoms, 12 k-points, spin-polarised, light settings): 23 to 25 s each on 4 vCPUs (AMD EPYC).", "Our DFT code, r²SCAN+U relaxation (22 atoms, 120 k-points, spin-polarised, 8 steps): 59 s on 16 vCPUs (AMD EPYC).", "Our DFT code, r²SCAN+U single point with band energies, 3 runs (22 atoms, 320 k-points, spin-polarised): from 45 s (bands at 9 k-points) to 68 s (bands at 234 k-points) on 16 vCPUs (AMD EPYC), summing to 2.8 min.", "Our DFT code, r²SCAN+U single point with density of states (22 atoms, 72 k-points, 576-point k-mesh for the density of states, spin-polarised): 32 s on 16 vCPUs (AMD EPYC).", "Our DFT code, r²SCAN+U+SOC single point with density of states (22 atoms, 72 k-points, 576-point k-mesh for the density of states): 1.9 min on 16 vCPUs (AMD EPYC).", "Together these used 3.6 vCPU-hours."]}}